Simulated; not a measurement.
{"formula": "Sc2MgO", "space_group": "R3m", "property": "orbital make-up of the electronic states", "method": {"name": "r²SCAN, with Löwdin's projections of the states", "program": "our DFT code", "known_error": "In our tests on 61 crystals, our DFT code and VASP agreed within 0.05 eV on a centre and 1 point on a share nine times in ten, but another choice of orbitals often changes a share by 10 to 60% of itself, and typically moves a centre by 0.1 eV, or by 0.3 for an early metal's d and 0.7 for a metal's p."}, "notes": ["Our DFT code projects the states on free atoms' orbitals, made orthogonal by Löwdin's method, and our own script averages over energy, so counts and shares are approximate.", "A shell's centre is the mean energy of the middle 80% of its filled states, over all its element's atoms, and its marks are the means around their 10% and 90% points. Its count includes its share of the bonds, so a formally empty shell has one too.", "What a shell has below the lowest energy that is counted, as in the 2s bands of N, O and F, is left out, so its count can be short.", "Energies are from the Fermi level, and states are counted down to −12 eV. A shell may have gaps between its marks, so its centre is a mean and needn't be a level. Weight in a distant band can pull a mark far out, and the centre too.", "Densities of states are of both spins, and are converged to about 5%, except beside narrow peaks and in dips. Those at the Fermi level are averaged over about 0.1 eV, so beside a steep edge they take in its tail.", "The rest of the states lies in shells that aren't named, such as most elements' outer s, or in no orbital, as between the atoms. Most metals' empty p shells aren't projected on, so their neighbours' counts and shares take in part of that weight.", "The d shell of Sc is wide enough to take in part of the neighbours' states, so its weight in the filled states and at the Fermi level can be too high."], "caution": "The crystal's structure or ground state is in some doubt; see the notes after the results.", "values": {"filled_shells": {"Sc 3d": {"electrons_per_atom": 1.9, "centre_eV": -1.73, "lower_mark_eV": -6.8, "upper_mark_eV": -0.2}, "O 2p": {"electrons_per_atom": 4.9, "centre_eV": -6.76, "lower_mark_eV": -7.4, "upper_mark_eV": -6.3}}, "states_at_the_fermi_level_per_eV_per_atom": 0.49, "mean_states_per_eV_per_atom_in_ranges_from_the_fermi_level": {"−1.5 to 0 eV": 0.63, "−0.3 to 0 eV": 0.8, "0 to 0.3 eV": 0.49, "0 to 1.5 eV": 0.58}, "shares_at_the_fermi_level_percent": {"Sc 3d": 73, "O 2p": 3, "the rest": 24}, "states_at_the_fermi_level_per_eV_per_atom_of_its_element": {"Sc 3d": 0.72, "O 2p": 0.06}}, "structure": {"cell": {"a": 3.216, "c": 23.285}, "sites": [["Sc", "3a", 0, 0, 0], ["Sc", "3a", 0, 0, 0.2289], ["Mg", "3a", 0, 0, 0.4462], ["O", "3a", 0, 0, 0.6154]], "relaxed_in": "r²SCAN", "starting_structure": "a calculated one from the Alexandria database"}, "ground_state": {"method": "r²SCAN", "program": "our DFT code", "energy_above_hull_meV_per_atom": 92, "magnetic_order": "antiferromagnetic"}, "notes_on_the_results": {"notes": ["Within 1.5 eV of the Fermi level the density of states, per eV and atom and averaged over about 0.1 eV, is highest (1.03) at −0.30 eV. It stays above half of that from −1.08 to −0.03 eV. Within 1.5 eV of the Fermi level it is lowest (0.30) at −1.40 eV.", "The remaining notes are on the crystal's structure and ground state.", "Another structure of this formula, one from Alexandria in space group R-3m, lies 32 meV per atom below the crystal.", "DFT often gives a metal weak moments that the real one lacks, so this one's may not be real."]}, "run_times": {"this_property": ["Our DFT code, r²SCAN single point with density of states (8 atoms, 13×13×13 k-mesh, 24×24×24 k-mesh for the density of states, spin-polarised): 2.0 min on 16 vCPUs (AMD EPYC)."]}}